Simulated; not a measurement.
{"formula": "C9H20Br5N", "space_group": "I-4", "property": "spin–orbit splittings at the band edges", "method": {"name": "r²SCAN with spin–orbit coupling", "program": "dft", "known_error": "In our tests on 11 semiconductors with no atom heavier than tellurium, r²SCAN's split-off energies were typically 5% under the measured ones (in Carrier and Wei, arXiv:cond-mat/0403409), while its gaps are usually too narrow, and its spin splittings have had only one test against measurement (Sakano et al., arXiv:1205.3005)."}, "notes": ["The bands, and so the gap, were made self-consistent with spin–orbit coupling, with no atom moved.", "Coordinates of k are in the reciprocal axes of the conventional cell.", "The remaining notes are on the crystal's structure and ground state.", "In a crystal of molecules, the gap in r²SCAN+rVV10 was typically 35 to 45% narrower than by G₀W₀ in our tests."], "values": {"r²SCAN_gap_without_the_coupling_eV": 2.84, "r²SCAN_gap_with_the_coupling_eV": 2.75, "valence_top_at": "near k = (0.04, 0.04, 1)", "conduction_bottom_at": "Γ", "valence_spin_splitting_meV": 8, "valence_spin_splitting_coefficient_α_eV_Å": 0.09, "conduction_spin_splitting_meV": 0, "conduction_spin_splitting_coefficient_α_eV_Å": "under 0.05"}, "structure": {"cell": {"a": 8.029, "c": 12.366}, "sites": [["C", "2a", 0, 0, 0], ["C", "8g", 0.0174, 0.2208, 0.649], ["C", "8g", 0.109, 0.1116, 0.5689], ["H", "8g", 0.0306, 0.8021, 0.39], ["H", "8g", 0.0566, 0.8503, 0.7068], ["H", "8g", 0.0619, 0.6868, 0.6097], ["H", "8g", 0.1124, 0.2878, 0.6949], ["H", "8g", 0.1782, 0.1886, 0.5122], ["N", "2b", 0, 0, 0.5], ["Br", "2c", 0, 0.5, 0.25], ["Br", "8g", 0.0116, 0.8015, 0.0928]], "relaxed_in": "r²SCAN+rVV10", "starting_structure": "a measured one from the Crystallography Open Database"}, "ground_state": {"method": "r²SCAN+rVV10", "program": "dft", "energy_above_hull_meV_per_atom": 114, "magnetic_order": "none"}, "notes_on_the_results": {"notes": ["Without the coupling, neither edge is a threefold level that lies clear of the other bands, so no split-off energy is given.", "Spins at the valence edge: the band's two branches lie 7.8 meV apart. The edge lies 0.046 Å⁻¹ from the zone-boundary point k = (0, 0, 1), where time reversal makes them meet, and 1.5 meV higher than the band there. Near that point they part by 2αk, with a linear coefficient α of 0.09 eV Å across [0 0 1] and next to nothing along it. The two branches carry next to no spin.", "Spins at the conduction edge: the band's two branches lie within 1 meV of each other. Near Γ they have no splitting that is linear in k, or one with a coefficient under 0.05 eV Å."]}, "run_times": {"this_property": ["r²SCAN single point (35 atoms, 3×3×3 k-mesh): 9 s on 4 vCPUs (AMD EPYC).", "r²SCAN single point (35 atoms, 5×5×5 k-mesh): 9 s on 16 vCPUs (AMD EPYC).", "r²SCAN single point with band energies, 3 runs (35 atoms, 3×3×3 k-mesh): from 8 s (bands at 15 k-points) to 11 s (bands at 44 k-points) on 16 vCPUs (AMD EPYC), summing to 28 s.", "r²SCAN+SOC single point with band energies (35 atoms, 3×3×3 k-mesh, with a search for the band edges over many further k-points): 40 s on 16 vCPUs (AMD EPYC).", "Together these used 21 vCPU-minutes."]}}